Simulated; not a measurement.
{"formula": "Na2PtH6", "space_group": "Fm-3m", "property": "elastic stiffness", "method": {"name": "r²SCAN, from the stresses under strains of about 1% with the atoms relaxed, at 0 K", "program": "dft", "known_error": "In our tests of r²SCAN on semiconductors and insulators without moments, the bulk modulus was typically 6% from the measured one (167 crystals), and the shear modulus 4%, mostly too high (57)."}, "notes": ["The constants are the independent ones, in Voigt's notation.", "The first three moduli are a polycrystal's, as Hill's means of Reuss's and Voigt's bounds, and they give the sound speeds and the Debye temperature. The hydrostatic bulk modulus is a single crystal's, in the limit of zero pressure. The minimum conductivity is Cahill's estimate of what vibrations alone would carry in the same solid fully disordered, at high temperature, and isn't the crystal's.", "An elastically stable crystal can still have unstable vibrations.", "The values leave out spin–orbit coupling.", "The remaining notes are on the crystal's structure and ground state.", "The gap in r²SCAN is typically 20 to 30% too narrow, by our tests.", "With spin–orbit coupling a gap in r²SCAN is usually too narrow, so it needn't be nearer the real one than the gap without."], "values": {"bulk_modulus_GPa": 25.9, "shear_modulus_GPa": 18.0, "young_modulus_GPa": 43.8, "poisson_ratio": 0.22, "elastically_stable": true, "elastic_constants_GPa": {"C11": 47.2, "C12": 15.3, "C44": 19.5}, "density_g_per_cm3": 4.28, "hydrostatic_bulk_modulus_GPa": 25.9, "bulk_modulus_bounds_GPa": [25.9, 25.9], "shear_modulus_bounds_GPa": [17.9, 18.1], "universal_anisotropy_index": 0.04, "bulk_over_shear_modulus": 1.44, "young_moduli_along_x_y_z_GPa": [39.7, 39.7, 39.7], "linear_compressibilities_along_x_y_z_per_TPa": [12.9, 12.9, 12.9], "longitudinal_sound_speed_km_per_s": 3.41, "transverse_sound_speed_km_per_s": 2.05, "mean_sound_speed_km_per_s": 2.27, "debye_temperature_K": 307, "minimum_lattice_thermal_conductivity_W_per_m_K": 0.86}, "structure": {"cell": {"a": 7.266}, "sites": [["Na", "8c", 0.25, 0.25, 0.25], ["Pt", "4a", 0, 0, 0], ["H", "24e", 0.2251, 0, 0]], "relaxed_in": "r²SCAN", "starting_structure": "a calculated one from the Materials Project"}, "ground_state": {"method": "r²SCAN", "program": "dft", "energy_above_hull_meV_per_atom": 0, "magnetic_order": "none"}, "run_times": {"this_property": ["r²SCAN relaxation in a fixed cell for the elastic constants, 3 runs (9 atoms, 6×6×6 k-mesh, 3 steps): 5 to 7 s each on 4 vCPUs, summing to 18 s."]}}